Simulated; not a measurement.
{"formula": "CeFe3B2", "space_group": "Cmmm", "property": "orbital make-up of the electronic states", "method": {"name": "r²SCAN, with Löwdin's projections of the states", "program": "our DFT code", "known_error": "In our tests on 61 crystals, our DFT code and VASP agreed within 0.05 eV on a centre and 1 point on a share nine times in ten, but another choice of orbitals often changes a share by 10 to 60% of itself, and typically moves a centre by 0.1 eV, or by 0.3 for an early metal's d and 0.7 for a metal's p."}, "notes": ["Our DFT code projects the states on free atoms' orbitals, made orthogonal by Löwdin's method, and our own script averages over energy, so counts and shares are approximate.", "A shell's centre is the mean energy of the middle 80% of its filled states, over all its element's atoms, and its marks are the means around their 10% and 90% points. Its count includes its share of the bonds, so a formally empty shell has one too.", "Energies are from the Fermi level, and states are counted down to −12 eV, or −17 for Ce 5d and B 2p. A shell may have gaps between its marks, so its centre is a mean and needn't be a level. Weight in a distant band can pull a mark far out, and the centre too.", "Densities of states are of both spins, and are converged to about 5%, except beside narrow peaks and in dips. Those at the Fermi level are averaged over about 0.1 eV, so beside a steep edge they take in its tail.", "The rest of the states lies in shells that aren't named, such as most elements' outer s, or in no orbital, as between the atoms. Most metals' empty p shells aren't projected on, so their neighbours' counts and shares take in part of that weight.", "The d shell of Ce is wide enough to take in part of the neighbours' states, so its weight in the filled states and at the Fermi level can be too high.", "These states are calculated without spin–orbit coupling, which would split Ce 4f.", "The remaining notes are on the crystal's structure and ground state.", "r²SCAN leaves the 4f electron of trivalent Ce at the Fermi level, which can make an insulator a metal. A partly filled 4f shell has several states in r²SCAN, and a calculation can end in one that is up to 0.1 eV per atom above the lowest. r²SCAN puts the magnetic metals Cr, Fe and Co too low in energy beside many of their compounds, so one that has been made can seem unstable, most of all where that element is among its competing phases.", "r²SCAN can give a metal moments that are too large, or that the real one lacks, and can choose the wrong order."], "structure": {"cell": {"a": 4.984, "b": 9.406, "c": 2.954}, "sites": [["Ce", "2a", 0, 0, 0], ["Fe", "2c", 0.5, 0, 0.5], ["Fe", "4f", 0.25, 0.25, 0.5], ["B", "4i", 0, 0.3413, 0]], "relaxed_in": "r²SCAN", "starting_structure": "a calculated one, made by putting other elements into a structure from the Materials Project or the Crystallography Open Database and relaxing it with the learned potential PET-OMat"}, "values": {"filled_shells": {"Ce 5d": {"electrons_per_atom": 2.7, "centre_eV": -2.88, "lower_mark_eV": -7.2, "upper_mark_eV": -0.7}, "Ce 4f": {"electrons_per_atom": 1.1, "centre_eV": -0.99, "lower_mark_eV": -3.1, "upper_mark_eV": -0.1}, "Fe 3d": {"electrons_per_atom": 6.7, "centre_eV": -2.44, "lower_mark_eV": -4.7, "upper_mark_eV": -0.6}, "B 2p": {"electrons_per_atom": 2.6, "centre_eV": -3.56, "lower_mark_eV": -6.0, "upper_mark_eV": -1.3}}, "states_at_the_fermi_level_per_eV_per_atom": 0.6, "mean_states_per_eV_per_atom_in_ranges_from_the_fermi_level": {"−1.5 to 0 eV": 0.94, "−0.3 to 0 eV": 0.61, "0 to 0.3 eV": 0.71, "0 to 1.5 eV": 1.88}, "shares_at_the_fermi_level_percent": {"Fe 3d": 50, "Ce 4f": 29, "Ce 5d": 10, "B 2p": 7, "the rest": 5}, "states_at_the_fermi_level_per_eV_per_atom_of_its_element": {"Ce 5d": 0.34, "Ce 4f": 1.03, "Fe 3d": 0.59, "B 2p": 0.12}}, "ground_state": {"method": "r²SCAN", "program": "our DFT code", "energy_above_hull_meV_per_atom": 100, "magnetic_order": "ferrimagnetic"}, "notes_on_the_results": {"notes": ["Within 1.5 eV of the Fermi level the density of states, per eV and atom and averaged over about 0.1 eV, is highest (3.31) at +1.10 eV. It stays above half of that from +0.58 to +1.43 eV. Within 1.5 eV of the Fermi level it is lowest (0.58) at −0.10 eV.", "The remaining notes are on the crystal's structure and ground state.", "The crystal's relaxation began in space group P6/mmm with 6 atoms in the primitive cell, and didn't keep that symmetry."]}, "run_times": {"this_property": ["Our DFT code, r²SCAN single point with density of states (6 atoms, 768 k-points, 4,950-point k-mesh for the density of states, spin-polarised): 41 s on 16 vCPUs (Intel Xeon)."]}}